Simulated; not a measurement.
{"formula": "AmTa3O9", "space_group": "P2_1/m", "property": "magnetic ordering temperature, exchange couplings and magnons", "method": {"name": "r²SCAN fit to collinear orders' energies, with a classical Monte Carlo", "program": "The DFT code and UppASD 6.0.2", "known_error": "Our tests had too few crystals with such spins to give its error."}, "notes": ["These values belong to the calculated collinear order, which may well not be the real one, and another order would have others.", "The couplings are from the energies of collinear orders, with the relaxed crystal held. 14 runs were made, in cells of up to 52 atoms. The k-meshes have 36 to 60 points.", "The Curie–Weiss temperature is much rougher than an ordering temperature, and can have the wrong sign where couplings compete.", "With the same couplings, quantum spins S would have mean-field and Curie–Weiss temperatures (S + 1)/S times as large as these classical ones.", "The remaining notes are on the crystal's structure and ground state.", "Nearly all the compounds of Am from which the hull is built are copies of like elements' compounds, so a missing competing phase is likelier than usual.", "A partly filled 5f shell has several states in r²SCAN, and a calculation can end in one that is up to 0.1 eV per atom above the lowest, with another gap and another ranking of the magnetic orders. In our tests against measurement, r²SCAN bound trivalent americium too weakly, by about 0.8 eV for each Am atom, and tetravalent by 0.4. So it can make americium divalent where it really isn't.", "The ground state's moments on americium are the spins alone, without the orbital moments that spin–orbit coupling brings. In trivalent americium, the usual kind, the orbital moment cancels the spin, so americium may really have no moment.", "r²SCAN puts the filled 5f levels of americium too high and the empty ones too low, so the real gap may be much wider than r²SCAN's, as it was by 1.5 to 2 eV in our tests of three dioxides.", "With spin–orbit coupling a gap in r²SCAN is usually too narrow, so it needn't be nearer the real one than the gap without.", "r²SCAN can choose the wrong magnetic order, or give one to a crystal that really has none."], "caution": "Some of these results are doubtful; see the notes after them.", "structure": {"cell": {"a": 5.386, "b": 7.538, "c": 8.237, "beta": 92.32}, "sites": [["Am", "2e", 0.0335, 0.25, 0.4421], ["Ta", "2a", 0, 0, 0], ["Ta", "4f", 0.4738, 0.0058, 0.7002], ["O", "2e", 0.0872, 0.25, 0.983], ["O", "2e", 0.356, 0.25, 0.6602], ["O", "2e", 0.4398, 0.25, 0.312], ["O", "4f", 0.1549, 0.5562, 0.7874], ["O", "4f", 0.2638, 0.5348, 0.468], ["O", "4f", 0.3184, 0.5498, 0.1215]], "relaxed_in": "r²SCAN", "starting_structure": "a guess, made by putting other elements into another crystal's structure, with its cell estimated from like compounds, by learned potentials and a fit to DFT's volumes"}, "values": {"neel_temperature_K": null}, "ground_state": {"method": "r²SCAN", "program": "dft", "energy_above_hull_meV_per_atom": 6, "magnetic_order": "antiferromagnetic"}, "notes_on_the_results": {"notes": ["Because of the f moments of Am, none of the figures below is given as a value.", "They are fitted to E = −Σ J e·e over pairs of unit vectors, so a positive J favours parallel spins. There are 5 couplings, out to 8.2 Å, which take in those of longer bonds. Of the couplings, 1 is too small to tell from none, and taken as none. The fit has no separate term for one bond within that reach, at 6.97 Å, so its coupling is either missing or taken in by others. The fit misses the energies by 0.02 meV per spin, where those energies span 2.3 meV per spin. The spins are Am 6.0 μB, by the orders' net moments. Spin–orbit coupling is left out, and the functional describes the f moments of Am badly, so what follows may be far from the truth. One of the orders lies 0.18 meV per spin below the calculated order.", "The chief couplings in meV, each with the first atom's number of such neighbours and how their spins lie: Am–Am −0.84 (2 at 3.91 Å, opposed), +0.19 (2 at 5.39 Å, parallel), +0.29 (2 at 6.32 Å, opposed), +0.03 (2 at 7.54 Å, parallel).", "All of one atom's couplings add up to: Am +1.55 meV. In such a sum each counts as positive where it favours this order. In the model, parallel spins lie 1.1 meV per spin above this order, with the structure held.", "Cooled in UppASD, the model ends in a spiral or canted state, 0.19 meV per spin below this order. That gain is 19.9% of the cooled state's energy. In that state the Am–Am pairs at 5.39 Å that are parallel in this order have a mean cosine of −1.00, and the Am–Am pairs at 6.32 Å that are opposed in this order have a mean cosine of +1.00.", "In a classical Monte Carlo (UppASD) the cooled state orders at 1.7 K, against 7.5 K in mean field. That state isn't the collinear order that was calculated. In one direction its order has next to no stiffness, since its layers or chains are hardly coupled or since couplings cancel, and a lone layer or chain of such spins never quite orders. So the Monte Carlo's figure is only an estimate: the temperature at which the order spreads across the finite sample that was simulated, or across one of its layers. Whether and where the real crystal orders would depend on its anisotropy and on quantum fluctuations, which are left out. The Curie–Weiss temperature is −2.6 K for these classical spins."]}, "run_times": {"this_property": ["r²SCAN single point, 14 runs (spin-polarised): from 46 s (26 atoms, 60 k-points) to 2.7 min (52 atoms, 36 k-points) on 16 vCPUs, summing to 25 min.", "UppASD, classical Heisenberg Monte Carlo temperature scan with the model's ground state (2 spins and 8 couplings per cell, supercells of some thousands of spins): 70 s on 16 vCPUs (AMD EPYC).", "Together these used 6.9 vCPU-hours."]}}